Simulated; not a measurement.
{"formula": "C32H28Br2N8O2", "space_group": "P-1", "property": "Bader charges", "method": {"name": "r²SCAN+rVV10, with Bader's analysis of the density", "program": "our DFT code", "known_error": "In our tests on over 100 crystals, our DFT code's and VASP's mean charges of an element differed by 0.01 e in the median, and by about 0.3 e at most, in perchlorates, where our DFT code's match a calculation with all the electrons."}, "notes": ["Sites are numbered by element in the order of the structure's list, and are given only where an element's atoms differ by 0.05 e or more.", "A Bader charge is not an oxidation state: in a salt it's usually smaller, and in an alloy it also counts how the atoms share the space.", "Our own script averages the atoms' charges, and gives any maximum of the density on a bond between two like atoms of a non-metal or metalloid to those atoms.", "The remaining notes are on the crystal's structure and ground state.", "In a crystal of molecules, the gap in r²SCAN+rVV10 was typically 35 to 45% narrower than by G₀W₀ in our tests."], "structure": {"cell": {"a": 6.91, "b": 10.367, "c": 11.199, "alpha": 76.49, "beta": 75.84, "gamma": 84.13}, "sites": [["C", "2i", 0.0096, 0.084, 0.1526], ["C", "2i", 0.0462, 0.0961, 0.6532], ["C", "2i", 0.0499, 0.84, 0.9532], ["C", "2i", 0.0694, 0.5164, 0.8689], ["C", "2i", 0.1111, 0.0138, 0.7632], ["C", "2i", 0.133, 0.4644, 0.078], ["C", "2i", 0.1266, 0.9373, 0.3797], ["C", "2i", 0.1358, 0.5338, 0.7273], ["C", "2i", 0.202, 0.4808, 0.9482], ["C", "2i", 0.2327, 0.8619, 0.9735], ["C", "2i", 0.2962, 0.0322, 0.7851], ["C", "2i", 0.3508, 0.5672, 0.3859], ["C", "2i", 0.3573, 0.9566, 0.8898], ["C", "2i", 0.4283, 0.7502, 0.672], ["C", "2i", 0.4527, 0.4031, 0.6538], ["C", "2i", 0.4837, 0.6122, 0.6579], ["H", "2i", 0.0446, 0.2353, 0.9818], ["H", "2i", 0.0653, 0.4618, 0.696], ["H", "2i", 0.0868, 0.6324, 0.6811], ["H", "2i", 0.1522, 0.1011, 0.1694], ["H", "2i", 0.1715, 0.3424, 0.4435], ["H", "2i", 0.2379, 0.4369, 0.1389], ["H", "2i", 0.223, 0.6292, 0.4187], ["H", "2i", 0.3602, 0.4647, 0.9091], ["H", "2i", 0.3441, 0.8028, 0.6026], ["H", "2i", 0.3356, 0.7525, 0.7657], ["H", "2i", 0.3957, 0.1025, 0.7176], ["H", "2i", 0.3752, 0.316, 0.6594], ["H", "2i", 0.4383, 0.1953, 0.3431], ["H", "2i", 0.5017, 0.9707, 0.905], ["O", "2i", 0.0689, 0.2667, 0.4888], ["N", "2i", 0.1438, 0.1992, 0.5869], ["N", "2i", 0.2656, 0.9634, 0.408], ["N", "2i", 0.3333, 0.4372, 0.3821], ["N", "2i", 0.3499, 0.5175, 0.681], ["Br", "2i", 0.3174, 0.7599, 0.1179]], "relaxed_in": "r²SCAN+rVV10", "starting_structure": "a measured one from the Crystallography Open Database"}, "values": {"mean_charges_e": {"C": 0.23, "H": 0.12, "O": -0.76, "N": -1.11, "Br": -0.09}, "charges_of_unlike_sites_e": {"C1": -0.03, "C2": 0.76, "C3": 0.02, "C4": -0.04, "C5": 0.01, "C6": -0.03, "C7": 0.95, "C8": 0.37, "C9": -0.04, "C10": -0.13, "C11": 0.0, "C12": 0.42, "C13": 0.01, "C14": -0.01, "C15": 0.34, "C16": 1.06, "H1": 0.09, "H2": 0.07, "H3": 0.08, "H4": 0.06, "H5": 0.63, "H6": 0.05, "H7": 0.11, "H8": 0.06, "H9": 0.08, "H10": 0.05, "H11": 0.1, "H12": 0.13, "H13": 0.08, "H14": 0.07, "N1": -0.53, "N2": -1.25, "N3": -1.32, "N4": -1.34}, "mean_basin_volumes_Å3": {"C": 10.1, "H": 6.2, "O": 15.8, "N": 15.8, "Br": 35.9}}, "ground_state": {"method": "r²SCAN+rVV10", "program": "our DFT code", "energy_above_hull_meV_per_atom": 305, "magnetic_order": "none"}, "notes_on_the_results": {"notes": ["The basins leave out 4% of the cell, where the density is under 0.001 electrons per bohr³."]}, "run_times": {"this_property": ["Our DFT code, r²SCAN+rVV10 single point with Bader charges (72 atoms, 60 k-points): 59 s on 16 vCPUs (Intel Xeon)."]}}